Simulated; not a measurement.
{"material": "amorphous SiO₂/largely crystalline HfO₂ with an oxide layer of 75% Tb and 25% Ti", "family": "dipole layers between amorphous silica and largely crystalline hafnia", "design": {"dopant": "Ti", "codopant": "Tb", "share": 75}, "added_cations_1e14_per_cm2": {"Tb": 5.44, "Ti": 1.81}, "method": "Learned potentials made this structure. NEP89 quenched the two films, and PET-MAD relaxed them, and then, with every mass set to 25 u, melted the middle of the stack at 5000 K, held it at 3200 K for 4.5 ps, cooled it to 1400 K in 9 ps and then to 100 K, and relaxed it. r²SCAN in our DFT code at 500 eV (PAW, Γ point, dipole correction) then relaxed it for up to 12 steps, towards 0.12 eV/Å. Atoms tagged 0 stayed where the potentials put them, and those tagged 2 moved as one body. The undoped stacks' and crystalline oxides' values were calculated beforehand in our DFT code, with the same PAW files. A threshold shift is the vacuum step of a blank, which is the same stack with a layer of HfO₂, less this stack's. The learned potential is poor for open 4f shells, so it melted Y in place of Tb, and only the DFT relaxation tells the two apart. There Tb is trivalent, with its 4f electrons held in the core, so their levels are left out of the gap.", "check_against_measurements": "This method missed its check: for six elements, differences between mean shifts were 0.32 V off, where 0.25 was allowed and predicting no change gives 0.44. That supports a large change's direction, and not its size. The other quantities are unchecked. No measured shift was compared for Tb. Measured with Ti alone, in other stacks: about +0.25 V for 1 nm of its oxide (Maeng et al., Applied Physics Letters 96, 082905, 2010).", "limits": "There is no silicon channel, gate metal or fixed charge, and the layer was put at the interface by hand. The potentials have no explicit long-range electrostatics. PET-MAD's energies favour large dipoles more than r²SCAN's do, so it probably exaggerates differences between layers. The slab's free faces can set its gap. The melt's height is fixed by an assumed volume for each oxide, which the added thickness mostly repeats.", "note": "This is one small glass. Its step scatters from glass to glass by 0.6 to 1.2 V, depending on the layer, so only the mean of many is a prediction. A state's shares are as our DFT code divides it among the atoms, and another division would give other shares.", "caution": "Some of these results are doubtful; see the notes after them.", "zero_of_the_shifts": "The blank only adds HfO₂ to HfO₂, which should shift nothing, yet its vacuum step lies 0.26 ± 0.05 V from that of the stack with no layer, for an unknown cause. So the zero of these shifts is unsure by about that much, and those from the blank were mostly more negative than the measured ones. This layer's mean shift is negative from the blank and positive from the stack with no layer, so the calculation doesn't show which way it moves a threshold.", "threshold_shift_of_all_cells_V": {"mean": -0.257, "standard_error": 0.068, "cells": 128, "mean_from_the_stack_with_no_layer": 0.008}, "r2SCAN": {"vacuum_step_hafnia_less_silica_eV": -1.966, "slab_gap_eV": 3.39, "highest_filled_state_shares": {"O": 0.95, "Si": 0.04, "Hf": 0.0, "Tb": 0.01, "Ti": 0.0}, "lowest_empty_state_shares": {"O": 0.23, "Si": 0.01, "Hf": 0.04, "Tb": 0.01, "Ti": 0.71}, "threshold_shift_V": 0.504, "largest_force_left_eV_per_angstrom": 0.095, "dopants": {"Tb": {"effective_coordination_number": 5.42, "oxygen_bond_angstrom": 2.265, "share_of_its_oxygens_on_Si": 0.53, "share_of_its_oxygens_on_Hf": 0.53}, "Ti": {"effective_coordination_number": 3.55, "oxygen_bond_angstrom": 1.814, "share_of_its_oxygens_on_Si": 0.5, "share_of_its_oxygens_on_Hf": 0.25}}, "Si_O_Si_bridges": 38, "oxygens_on_one_Si": 20, "O_O_bonds": 0}, "structure_from_the_learned_potentials": {"cell_angstrom": [10.5, 10.5, 29.0], "elements": "O Si O O O O O O O O O O O Si Si Si O O Si Si O O O O Si Si O Si Si O Si O Si O O O O Si O Si Si O O O Si O O O O O Si O O O O O O O Si O Si O Si O O Si Si Si Si O O O Hf O O Hf Hf O O O O O O O O O O O O Hf O O O Hf O Hf O O O O O O Hf O Hf O O Hf Hf Hf O O Hf O O O Hf Hf O O O O Hf O Hf Hf O Hf O Hf O Hf O O Hf Hf O O O Hf O O O Hf Tb Tb Tb O O O O Tb O O O O Ti Tb O O O O Ti Tb O", "tags": "011001110001000011001101111100011001001110000010100101100001111000110011111211222221112122211112112122211122112122221122112121221122211222111212111111111111111111111", "positions_angstrom": [[9.02, 7.674, 6.053], [10.489, 7.86, 13.968], [3.874, 7.81, 10.187], [6.569, 7.898, 8.663], [5.704, 0.952, 7.705], [3.27, 5.077, 14.845], [9.147, 3.905, 13.126], [2.608, 1.448, 10.081], [7.184, 9.766, 6.115], [5.627, 4.313, 5.487], [6.888, 3.154, 7.372], [1.1, 1.597, 12.257], [9.786, 10.264, 6.013], [10.114, 6.482, 6.391], [3.222, 9.884, 6.333], [6.782, 3.162, 5.744], [0.725, 4.707, 15.444], [10.436, 2.19, 14.758], [4.653, 4.762, 6.753], [9.652, 3.538, 6.028], [5.926, 6.229, 10.523], [1.589, 6.656, 10.71], [3.261, 10.345, 7.885], [5.876, 2.319, 9.767], [8.956, 2.896, 14.39], [2.315, 7.811, 9.746], [1.822, 9.376, 9.718], [1.737, 5.474, 14.429], [9.175, 4.836, 8.65], [6.327, 1.685, 5.253], [5.993, 0.391, 6.181], [6.902, 10.235, 9.85], [5.51, 8.965, 16.824], [0.166, 2.249, 5.886], [3.303, 5.57, 6.328], [1.44, 5.102, 12.901], [5.41, 5.811, 7.719], [2.508, 6.942, 6.745], [6.214, 10.022, 17.786], [6.484, 1.847, 13.4], [7.685, 8.886, 9.362], [2.224, 7.022, 8.338], [3.272, 8.268, 6.253], [9.987, 6.098, 7.983], [8.67, 9.215, 6.544], [1.891, 0.118, 5.712], [8.362, 8.079, 10.543], [4.352, 3.371, 7.589], [6.183, 0.95, 12.045], [10.084, 5.055, 5.581], [0.534, 0.724, 6.415], [9.651, 4.617, 10.174], [1.067, 7.062, 6.034], [2.71, 10.433, 13.836], [6.035, 3.392, 13.408], [8.748, 9.251, 8.165], [8.274, 3.358, 5.172], [9.363, 3.619, 7.611], [5.638, 2.512, 8.178], [3.486, 2.611, 12.647], [6.855, 1.193, 10.54], [10.079, 7.186, 12.623], [2.167, 5.329, 11.473], [4.597, 10.316, 5.613], [0.81, 0.624, 8.045], [6.348, 6.304, 8.918], [2.407, 2.316, 11.516], [4.653, 6.951, 11.332], [2.168, 0.381, 8.935], [7.698, 5.417, 8.914], [0.175, 9.484, 13.887], [1.877, 3.791, 10.864], [3.114, 0.637, 17.037], [9.381, 7.556, 15.169], [6.885, 8.772, 20.169], [1.937, 0.819, 23.396], [2.297, 1.228, 19.98], [10.016, 8.519, 17.745], [3.686, 7.218, 23.827], [3.686, 10.025, 23.768], [7.185, 10.027, 23.776], [7.188, 1.968, 23.826], [3.687, 4.775, 23.773], [5.184, 7.646, 17.732], [7.987, 3.579, 19.113], [5.388, 1.225, 14.463], [8.927, 4.822, 21.82], [4.14, 9.613, 16.17], [8.936, 7.543, 22.012], [8.936, 0.821, 23.398], [5.435, 10.07, 21.814], [0.326, 0.914, 19.917], [4.887, 7.94, 12.561], [5.816, 0.004, 19.706], [8.769, 10.438, 18.803], [1.937, 6.07, 23.4], [2.011, 4.377, 17.634], [3.514, 5.988, 19.537], [8.926, 10.07, 21.814], [7.295, 6.679, 13.35], [7.185, 4.778, 23.781], [5.436, 4.822, 21.819], [5.438, 0.82, 23.4], [7.089, 1.372, 20.184], [5.552, 6.898, 19.63], [4.099, 0.796, 18.952], [3.687, 1.966, 23.826], [0.188, 3.406, 22.3], [0.153, 0.032, 17.918], [2.022, 4.609, 19.606], [1.934, 4.817, 21.818], [6.286, 8.666, 15.394], [3.689, 8.655, 22.297], [1.938, 2.291, 22.008], [5.437, 7.543, 22.014], [1.934, 10.066, 21.813], [4.36, 3.229, 14.523], [9.205, 5.149, 19.545], [0.185, 10.025, 23.766], [0.188, 7.218, 23.826], [1.908, 1.934, 18.15], [0.15, 8.606, 20.271], [0.187, 8.655, 22.296], [1.188, 0.386, 16.14], [7.187, 3.411, 22.303], [8.976, 1.844, 19.597], [7.188, 7.219, 23.828], [3.688, 3.406, 22.3], [0.095, 3.568, 20.172], [7.158, 4.378, 17.128], [0.189, 1.966, 23.825], [8.936, 6.072, 23.403], [5.439, 2.293, 22.014], [2.037, 9.962, 18.487], [8.883, 8.516, 19.447], [5.438, 6.071, 23.404], [8.937, 2.294, 22.012], [0.186, 4.776, 23.771], [7.862, 6.661, 19.621], [0.966, 2.879, 16.523], [5.795, 5.276, 18.504], [1.937, 7.54, 22.01], [3.241, 3.086, 20.212], [7.186, 8.66, 22.3], [2.132, 7.889, 19.299], [4.73, 9.658, 13.844], [9.918, 2.882, 11.433], [6.926, 6.048, 16.104], [8.305, 1.824, 10.683], [9.914, 1.995, 17.641], [8.236, 3.444, 15.711], [8.516, 6.274, 11.595], [3.739, 5.63, 11.706], [9.116, 5.278, 17.573], [5.3, 3.818, 16.247], [1.331, 7.079, 14.629], [1.108, 0.514, 14.059], [0.276, 6.551, 16.852], [2.314, 7.107, 17.301], [2.874, 2.256, 15.736], [4.074, 8.543, 20.177], [8.049, 1.639, 13.79], [7.515, 7.231, 14.944], [3.962, 5.616, 17.1], [0.537, 6.085, 19.35]]}, "structure_after_r2SCAN": {"cell_angstrom": [10.5, 10.5, 29.0], "elements": "O Si O O O O O O O O O O O Si Si Si O O Si Si O O O O Si Si O Si Si O Si O Si O O O O Si O Si Si O O O Si O O O O O Si O O O O O O O Si O Si O Si O O Si Si Si Si O O O Hf O O Hf Hf O O O O O O O O O O O O Hf O O O Hf O Hf O O O O O O Hf O Hf O O Hf Hf Hf O O Hf O O O Hf Hf O O O O Hf O Hf Hf O Hf O Hf O Hf O O Hf Hf O O O Hf O O O Hf Tb Tb Tb O O O O Tb O O O O Ti Tb O O O O Ti Tb O", "tags": "011001110001000011001101111100011001001110000010100101100001111000110011111211222221112122211112112122211122112122221122112121221122211222111212111111111111111111111", "positions_angstrom": [[9.02, 7.674, 6.053], [10.549, 7.982, 13.744], [3.892, 7.842, 10.146], [6.569, 7.898, 8.663], [5.704, 0.952, 7.705], [3.316, 5.247, 14.639], [9.128, 4.053, 12.992], [2.678, 1.477, 10.008], [7.184, 9.766, 6.115], [5.627, 4.313, 5.487], [6.888, 3.154, 7.372], [1.184, 1.683, 12.136], [9.786, 10.264, 6.013], [10.114, 6.482, 6.391], [3.222, 9.884, 6.333], [6.782, 3.162, 5.744], [0.756, 4.886, 15.26], [10.498, 2.359, 14.569], [4.653, 4.762, 6.753], [9.652, 3.538, 6.028], [5.923, 6.224, 10.51], [1.594, 6.713, 10.676], [3.261, 10.345, 7.885], [5.853, 2.316, 9.77], [9.004, 3.042, 14.262], [2.33, 7.847, 9.721], [1.828, 9.405, 9.733], [1.778, 5.603, 14.226], [9.175, 4.836, 8.65], [6.327, 1.685, 5.253], [5.993, 0.391, 6.181], [6.874, 10.225, 9.838], [5.631, 9.182, 16.585], [0.166, 2.249, 5.886], [3.303, 5.57, 6.328], [1.425, 5.084, 12.755], [5.41, 5.811, 7.719], [2.508, 6.942, 6.745], [6.362, 10.245, 17.52], [6.545, 1.97, 13.318], [7.68, 8.885, 9.355], [2.224, 7.022, 8.338], [3.272, 8.268, 6.253], [9.987, 6.098, 7.983], [8.67, 9.215, 6.544], [1.891, 0.118, 5.712], [8.334, 8.078, 10.539], [4.352, 3.371, 7.589], [6.203, 0.952, 12.042], [10.084, 5.055, 5.581], [0.534, 0.724, 6.415], [9.686, 4.602, 10.147], [1.067, 7.062, 6.034], [2.808, 10.558, 13.665], [6.112, 3.509, 13.192], [8.748, 9.251, 8.165], [8.274, 3.358, 5.172], [9.363, 3.619, 7.611], [5.638, 2.512, 8.178], [3.564, 2.716, 12.496], [6.844, 1.185, 10.505], [10.089, 7.248, 12.455], [2.182, 5.359, 11.354], [4.597, 10.316, 5.613], [0.81, 0.624, 8.045], [6.348, 6.304, 8.918], [2.478, 2.403, 11.384], [4.663, 6.982, 11.294], [2.168, 0.381, 8.935], [7.698, 5.417, 8.914], [0.261, 9.599, 13.648], [1.952, 3.847, 10.694], [3.227, 0.839, 16.773], [9.469, 7.712, 14.974], [6.997, 9.0, 19.903], [2.059, 1.071, 23.121], [2.406, 1.457, 19.713], [10.108, 8.728, 17.5], [3.808, 7.47, 23.553], [3.808, 10.277, 23.494], [7.307, 10.279, 23.501], [7.31, 2.22, 23.552], [3.809, 5.028, 23.499], [5.317, 7.874, 17.511], [8.083, 3.8, 18.925], [5.454, 1.434, 14.421], [9.049, 5.074, 21.545], [4.247, 9.798, 15.953], [9.058, 7.796, 21.738], [9.058, 1.074, 23.124], [5.557, 10.322, 21.54], [0.438, 1.157, 19.686], [4.926, 7.976, 12.507], [5.912, 0.222, 19.424], [8.883, 10.646, 18.584], [2.059, 6.322, 23.126], [2.119, 4.603, 17.385], [3.62, 6.235, 19.286], [9.048, 10.323, 21.54], [7.289, 6.722, 13.265], [7.307, 5.03, 23.507], [5.558, 5.074, 21.544], [5.56, 1.073, 23.125], [7.184, 1.576, 19.925], [5.676, 7.126, 19.397], [4.218, 1.042, 18.656], [3.808, 2.218, 23.551], [0.31, 3.659, 22.026], [0.258, 0.236, 17.697], [2.136, 4.858, 19.342], [2.056, 5.07, 21.543], [6.405, 8.875, 15.161], [3.811, 8.908, 22.023], [2.06, 2.544, 21.734], [5.559, 7.795, 21.74], [2.056, 10.319, 21.538], [4.435, 3.431, 14.324], [9.324, 5.365, 19.3], [0.306, 10.278, 23.491], [0.31, 7.47, 23.551], [1.997, 2.133, 17.886], [0.265, 8.872, 20.0], [0.309, 8.907, 22.022], [1.286, 0.535, 15.913], [7.309, 3.664, 22.028], [9.078, 2.046, 19.358], [7.31, 7.472, 23.554], [3.81, 3.659, 22.025], [0.227, 3.811, 19.913], [7.217, 4.575, 16.959], [0.31, 2.219, 23.55], [9.057, 6.324, 23.129], [5.561, 2.546, 21.74], [2.155, 10.205, 18.26], [8.994, 8.725, 19.19], [5.56, 6.323, 23.13], [9.059, 2.547, 21.738], [0.308, 5.028, 23.497], [7.963, 6.868, 19.395], [1.05, 3.086, 16.3], [5.882, 5.479, 18.318], [2.059, 7.793, 21.736], [3.349, 3.328, 19.934], [7.308, 8.913, 22.026], [2.244, 8.13, 19.052], [4.857, 9.844, 13.597], [9.919, 2.869, 11.389], [6.963, 6.271, 15.982], [8.292, 1.822, 10.621], [10.006, 2.194, 17.424], [8.29, 3.585, 15.578], [8.506, 6.217, 11.54], [3.738, 5.672, 11.666], [9.188, 5.488, 17.347], [5.38, 4.031, 16.036], [1.413, 7.214, 14.369], [1.202, 0.621, 13.892], [0.381, 6.758, 16.632], [2.432, 7.359, 17.047], [2.928, 2.454, 15.486], [4.206, 8.811, 19.918], [8.118, 1.762, 13.67], [7.592, 7.396, 14.787], [4.081, 5.856, 16.864], [0.64, 6.33, 19.078]]}, "notes_on_the_results": {"known_limit": "Where our DFT code holds a lanthanide's 4f shell in the core, it uses pslibrary's PAW files with an added f projector. That projector was set by agreement with VASP, so a repeat in VASP isn't wholly independent. "}, "run_times": ["melt and quench of 2 cells with the learned potential PET-MAD, 64 runs (165 atoms): 2,053 to 5,616 s each on 4 vCPUs (AMD EPYC, Intel Xeon).", "r²SCAN relaxation in our DFT code, 128 runs (165 atoms): 130 to 933 s each on 16 vCPUs (AMD EPYC, Intel Xeon).", "HSE06 single point in our DFT code, 4 runs (165 atoms): 661 to 766 s each on 16 vCPUs (AMD EPYC)."]}